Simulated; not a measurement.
{"formula": "Zn2Ti3O8", "space_group": "C2/m", "property": "band gap", "method": {"name": "HSE06, without phonons or spin–orbit coupling, but for the values that name the coupling", "program": "dft", "known_error": "In our tests on 25 oxides of early transition metals to which it gave 2 to 4 eV, HSE06 missed the measured gap, mostly an edge of absorption, by 0.4 eV on average, and was usually too wide."}, "notes": ["HSE06's band edges were sought on its k-mesh, at points where the ground state's bands lie at or near their edges, and where its own levels pointed to a narrower gap. So a place that symmetry doesn't fix is usually taken from those bands, and is only rough.", "Coordinates of k are in the reciprocal axes of the conventional cell."], "structure": {"cell": {"a": 10.193, "b": 5.997, "c": 5.074, "beta": 111.5}, "sites": [["Zn", "4i", 0.3157, 0, 0.846], ["Ti", "2a", 0, 0, 0], ["Ti", "4h", 0, 0.2661, 0.5], ["O", "4i", 0.1112, 0, 0.7495], ["O", "4i", 0.3898, 0, 0.2744], ["O", "8j", 0.1062, 0.2319, 0.2573]], "relaxed_in": "r²SCAN", "starting_structure": "a calculated one from the Alexandria database"}, "values": {"band_gap_eV": 3.93, "gap_type": "indirect", "valence_top_at": "near k = (0, 0.39, 0)", "conduction_bottom_at": "Γ", "least_direct_gap_eV": 4.07, "least_direct_gap_at": "Γ", "band_gap_with_spin_orbit_eV": 3.93}, "ground_state": {"method": "r²SCAN", "program": "dft", "energy_above_hull_meV_per_atom": 47, "band_gap_eV": 2.72, "magnetic_order": "none"}, "notes_on_the_results": {"notes": ["Spin–orbit coupling doesn't change the gap in r²SCAN on this structure, and so is taken not to change HSE06's.", "The remaining notes are on the crystal's structure and ground state.", "The crystal lies 47 meV per atom above another structure of this formula, one from the Materials Project in space group P4_332."]}, "run_times": {"this_property": ["HSE06 single point with band energies (13 atoms, 64 k-points, bands at 1 k-point): 21 s on 16 vCPUs (AMD EPYC).", "r²SCAN+SOC single point with band energies (13 atoms, 64 k-points, with a search for the band edges over many further k-points): 9 s on 16 vCPUs (AMD EPYC).", "Together these used 8.0 vCPU-minutes.", "Of these, the runs added for a study of the band edges with spin–orbit coupling (methods run: r²SCAN+SOC) used 2.4 vCPU-minutes.", "A calculation may also rest on runs that weren't added for it."]}}